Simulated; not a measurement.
{"formula": "Na3Fe2SnO6", "space_group": "C2", "property": "magnetic ground state among collinear orders", "method": {"name": "r²SCAN+U (U = 2.5 eV on Fe)", "program": "dft", "known_error": "On oxides and halides with a U in our tests, it told rightly whether a magnet has a net moment or is an antiferromagnet in 158 of 184, missed measured ordered moments by 0.3 μB on average, and gave an order to 10 of 11 that really have none. Its competing phases and elements may have used any of our builds. Put on one zero, their energies agreed within 0.13 meV per atom in nine of ten, but about one magnetic run in fifty ended in another state."}, "notes": ["The moments are spins alone, and a site's is that within a sphere whose radius is about 0.4 of its atom's shortest bond.", "A label such as Fe1 counts that element's sites, in the structure's order.", "The values with spin–orbit coupling rest on a further run, with no atom moved and the spins started along c. All the others leave it out.", "In our tests on oxides, the gap in r²SCAN with a U missed measured ones by 0.5 eV on average, and was about as often too wide as too narrow.", "With a U, an order of the d orbitals can distort a crystal far more than it really does."], "caution": "Some of these results are doubtful; see the notes after them.", "values": {"magnetic_order": "antiferromagnetic", "kind_of_order_is_decided_in_this_method": true, "net_moment_μB_per_formula_unit": 0.0, "site_moments_μB": {"Fe1": [3.48, -3.48], "Fe2": [4.01, -4.01], "O2": [0.13, -0.13], "O3": [0.13, -0.13, 0.07, -0.07], "O1": [0.13, -0.13, 0.04, -0.04]}, "with_spin_orbit": {"sizes_of_spin_moments_μB": {"Fe": {"from": 3.48, "to": 4.01}}}, "without_it_on_the_same_k_points": {"sizes_of_spin_moments_μB": {"Fe": {"from": 3.48, "to": 4.01}}}, "list_of_orders": [{"order": "the ground state's order (spins opposed in none of the Fe1–Fe2 pairs at 3.09 Å, half at 3.12 Å and none of the Fe1–Fe1 pairs at 5.64 Å)", "energy_meV_per_magnetic_atom": -2.6}, {"order": "spins opposed in none of the Fe1–Fe2 pairs at 3.09 Å, half at 3.12 Å and all of the Fe1–Fe1 pairs at 5.64 Å", "energy_meV_per_magnetic_atom": -2.6}, {"order": "spins opposed in none of the Fe1–Fe2 pairs at 3.09 Å, none at 3.12 Å and all of the Fe1–Fe1 pairs at 5.64 Å", "energy_meV_per_magnetic_atom": -0.5}, {"order": "parallel spins", "energy_meV_per_magnetic_atom": 0}, {"order": "spins opposed in all of the Fe1–Fe2 pairs at 3.09 Å, none at 3.12 Å and none of the Fe1–Fe1 pairs at 5.64 Å", "energy_meV_per_magnetic_atom": 8.7}]}, "structure": {"cell": {"a": 5.361, "b": 9.391, "c": 5.641, "beta": 108}, "sites": [["Na", "2a", 0, 0, 0], ["Na", "2a", 0, 0.3238, 0], ["Na", "2a", 0, 0.6682, 0], ["Fe", "2b", 0, 0.1633, 0.5], ["Fe", "2b", 0, 0.8342, 0.5], ["Sn", "2b", 0, 0.4965, 0.5], ["O", "4c", 0.2266, 0.664, 0.7013], ["O", "4c", 0.244, 0.9876, 0.7114], ["O", "4c", 0.2456, 0.3388, 0.7071]], "relaxed_in": "r²SCAN+U (U = 2.5 eV on Fe)", "starting_structure": "a calculated one from the Alexandria database"}, "ground_state": {"method": "r²SCAN+U", "program": "dft", "energy_above_hull_meV_per_atom": 1}, "notes_on_the_results": {"notes": ["By their coarse meshes of k-points, the list's energies can be several meV off.", "The crystal's relaxation began in space group C2/m with 12 atoms in the primitive cell, and didn't keep that symmetry.", "The lowest calculated mixture of competing phases rests on the fitted energy of Fe, with which that metal's compounds are usually off by 0.1 eV for each of its atoms, and seldom by over 0.3. Alloys and other metal-rich compounds of Fe are left out in r²SCAN+U, and one of them might lower the mixture.", "Spins are parallel out to 3.09 Å, and opposed in half of the Fe1–Fe2 pairs at 3.12 Å. The spins form (1 −1 0) layers 1.5 to 3.0 Å apart, two up and two down.", "This is the lowest state found from 13 collinear starts. The list's distances and energies, per Fe, are from rougher runs with fewer k-points, on the structure relaxed from parallel spins. With the two compared states relaxed and with the full k-points, this state lies 2.7 meV per Fe below parallel spins. The list leaves out further states, from +2.4 up.", "The electrons with a U may settle in several states, and this is the lowest that a search found in this cell. The orbitals with a U have less symmetry than the starting structure, and the atoms were free to follow. A run that starts from free atoms' orbitals, with high parallel spins, ends instead in a metal. That lies 30 meV per atom above the lowest state that a search of the orbitals finds, with both on a starting guess that a learned potential had relaxed and DFT hadn't."]}}